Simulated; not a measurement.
{"material": "amorphous Si₁O₁.₂₂N₀.₅₂ on SiGe", "family": "amorphous insulators on silicon, germanium and other cubic channels", "design": {"channel": "SiGe", "host": "Si", "guest": null, "share": 0.5, "nitrogen": 0.3}, "what": "one periodic stack of amorphous Si₁O₁.₂₂N₀.₅₂ and SiGe(001), with two interfaces", "formula": "Ge44N32O74Si97", "method": "A stack is periodic, with two abrupt interfaces on SiGe(001), and has no native oxide, interlayer, hydrogen or fixed charge. The insulator has just enough extra anions to take the electrons of the faces' cut bonds. The channel is an unstrained, ordered cell of eight atoms, and not a random alloy. The insulator was melted and quenched between the faces by the learned potential PET-MAD, with every mass set to 25 u, under restraints that keep the channel whole, its back bonds free of anions, the anions apart and the film unpolarised. Then r²SCAN relaxed it for up to about eight steps at one k-point, with the channel's inner planes held, and lined up the two sides by the potentials at their atoms. The insulator's edges are medians over 6 cells of the glass alone, which PET-MAD quenched and r²SCAN relaxed. They are from PBE0 with 1/ε∞ of exact exchange, in one snapshot of PET-MAD's zero-point and 300 K vibrations. The channel's edges are HSE06's at r²SCAN's lattice, with the valence edge raised as spin–orbit coupling raises r²SCAN's. The code is our DFT code, but for the channel's lattice and spin–orbit shift and the glass's ε∞, which are VASP's.", "check_against_measurements": {"summary": "This method failed its check, against internal photoemission from one group on 12 channels and photoemission from seven groups on silicon. Between channels, a change in the insulator's conduction edge over the channel's valence edge was 0.68 eV off (root mean square), where 0.5 was allowed and predicting no change gives 0.70. A change of insulator was 0.69 eV off for electrons, against 0.64, and 0.87 for holes, against 0.92. Without silica, both were about twice as far off as predicting no change. Against internal photoemission, the conduction edges of insulators other than silica lay 0.5 eV too low on silicon, on average, and 0.5 eV too high on germanium. Barriers for holes were 0.7 eV too high on average, and Al₂O₃'s and HfO₂'s on silicon 0.9 to 2.3 eV too high. Nine of the alloy channels weren't compared, SiGe among them. The channel's gap, which the barrier for electrons subtracts, is unchecked, as are the density, the permittivity and the bonds.", "properties": {}}, "caveats": ["The potential feels no long-range field, and it sets where the ions near the interface end up, and so the interface's dipole. Melting eight pairs again in r²SCAN moved their mean barriers by up to 0.7 eV, and the standard errors leave that out.", "A stack has a gap if r²SCAN gives it over 0.3 eV at its one k-point. The others are averaged in, and the mean is unsound if they are the majority.", "By our own rule, a cell is partly crystallised if its cations' strongest Bragg peak is over half a perfect crystal's. Glassy ones have 0.15 to 0.4 of it, and some lie between.", "The hybrid's gaps of these glasses can miss those of real films by about 2 eV either way. Silica's is 9.9 eV against a measured 8.9 (Afanas'ev and Stesmans, 2000)."], "this_stack": {"electron_barrier_ev": 2.689, "hole_barrier_ev": 3.005, "r2scan_gap_at_one_k_point_ev": 0.395}, "mean_of_all_stacks": {"electron_barrier_ev": null, "hole_barrier_ev": null, "percent_with_a_gap": 30.0}, "partly_crystallised": false, "strongest_bragg_peak_of_the_cations": 0.214, "mean_atom_of_the_channel_faces": {"bonds_to_insulator_anions": 1.938, "bonds_to_insulator_cations": 0.0, "bonds_along_the_face": 0.0, "share_with_under_four_bonds": 0.062}, "largest_force_left_ev_angstrom": 0.038, "quench_ps": 13.8, "structure_from_learned_potential": {"lattice_angstrom": [[11.106, 0.0, 0.0], [0.0, 11.106, 0.0], [0.0, 0.0, 32.513]], "sites_fractional": [["Si", 0.9425, 0.9506, 0.4244], ["Ge", 0.2666, 0.2315, 0.4376], ["Si", 0.9772, 0.4795, 0.4281], ["Ge", 0.2736, 0.7766, 0.4409], ["Si", 0.4911, 0.9967, 0.4385], ["Ge", 0.7688, 0.2649, 0.4143], ["Si", 0.5512, 0.5419, 0.4279], ["Ge", 0.7448, 0.7467, 0.4083], ["Si", 0.1336, 0.3724, 0.3922], ["Ge", 0.3827, 0.1142, 0.3869], ["Si", 0.1217, 0.8717, 0.3902], ["Ge", 0.3846, 0.6364, 0.3903], ["Si", 0.6176, 0.3848, 0.3819], ["Ge", 0.8816, 0.1113, 0.3786], ["Si", 0.6056, 0.889, 0.383], ["Ge", 0.8912, 0.6165, 0.3785], ["Si", 0.0118, 0.251, 0.3435], ["Ge", 0.2424, 0.9992, 0.3444], ["Si", 0.0117, 0.7536, 0.3417], ["Ge", 0.2533, 0.5031, 0.3468], ["Si", 0.4988, 0.2489, 0.343], ["Ge", 0.7404, 0.9986, 0.3392], ["Si", 0.4996, 0.7511, 0.3415], ["Ge", 0.7485, 0.4995, 0.3391], ["Si", 0.1223, 0.125, 0.2989], ["Ge", 0.3778, 0.375, 0.2989], ["Si", 0.1223, 0.625, 0.2989], ["Ge", 0.3778, 0.875, 0.2989], ["Si", 0.6223, 0.125, 0.2989], ["Ge", 0.8778, 0.375, 0.2989], ["Si", 0.6223, 0.625, 0.2989], ["Ge", 0.8778, 0.875, 0.2989], ["Si", 0.0027, 0.0, 0.2562], ["Ge", 0.2472, 0.25, 0.2562], ["Si", 0.0027, 0.5, 0.2562], ["Ge", 0.2472, 0.75, 0.2562], ["Si", 0.5027, 0.0, 0.2562], ["Ge", 0.7472, 0.25, 0.2562], ["Si", 0.5027, 0.5, 0.2562], ["Ge", 0.7472, 0.75, 0.2562], ["Si", 0.1223, 0.375, 0.2135], ["Ge", 0.3778, 0.125, 0.2135], ["Si", 0.1223, 0.875, 0.2135], ["Ge", 0.3778, 0.625, 0.2135], ["Si", 0.6223, 0.375, 0.2135], ["Ge", 0.8778, 0.125, 0.2135], ["Si", 0.6223, 0.875, 0.2135], ["Ge", 0.8778, 0.625, 0.2135], ["Si", 0.0027, 0.25, 0.1708], ["Ge", 0.2472, 0.0, 0.1708], ["Si", 0.0027, 0.75, 0.1708], ["Ge", 0.2472, 0.5, 0.1708], ["Si", 0.5027, 0.25, 0.1708], ["Ge", 0.7472, 0.0, 0.1708], ["Si", 0.5027, 0.75, 0.1708], ["Ge", 0.7472, 0.5, 0.1708], ["Si", 0.1223, 0.125, 0.1281], ["Ge", 0.3778, 0.375, 0.1281], ["Si", 0.1223, 0.625, 0.1281], ["Ge", 0.3778, 0.875, 0.1281], ["Si", 0.6223, 0.125, 0.1281], ["Ge", 0.8778, 0.375, 0.1281], ["Si", 0.6223, 0.625, 0.1281], ["Ge", 0.8778, 0.875, 0.1281], ["Si", 0.0075, 0.0043, 0.083], ["Ge", 0.2526, 0.2427, 0.0866], ["Si", 0.0037, 0.5023, 0.0811], ["Ge", 0.2426, 0.7514, 0.0821], ["Si", 0.4998, 0.9966, 0.0875], ["Ge", 0.757, 0.2552, 0.0856], ["Si", 0.5112, 0.493, 0.0889], ["Ge", 0.7485, 0.7463, 0.0868], ["Si", 0.1465, 0.3744, 0.0431], ["Ge", 0.3798, 0.1154, 0.0435], ["Si", 0.1239, 0.8866, 0.035], ["Ge", 0.3872, 0.6124, 0.0488], ["Si", 0.6361, 0.3851, 0.0441], ["Ge", 0.9002, 0.1507, 0.0413], ["Si", 0.6194, 0.8725, 0.0477], ["Ge", 0.8683, 0.6355, 0.0376], ["Si", 0.0623, 0.2526, 0.9937], ["Ge", 0.2547, 0.0274, 0.9864], ["Si", 0.9495, 0.8057, 0.0009], ["Ge", 0.3183, 0.4516, 0.0019], ["Si", 0.5231, 0.2386, 0.0127], ["Ge", 0.7343, 0.0292, 0.0164], ["Si", 0.5054, 0.7354, 0.0077], ["Ge", 0.699, 0.5449, 0.9917], ["Si", 0.0775, 0.6918, 0.9251], ["O", 0.1964, 0.2276, 0.7369], ["Si", 0.5063, 0.2543, 0.8863], ["N", 0.3801, 0.6384, 0.7309], ["O", 0.6704, 0.2217, 0.7343], ["Si", 0.4262, 0.4677, 0.5712], ["O", 0.587, 0.7511, 0.5878], ["O", 0.5395, 0.6099, 0.6508], ["N", 0.5744, 0.6481, 0.9704], ["Si", 0.7291, 0.4123, 0.9013], ["O", 0.7174, 0.6672, 0.8044], ["Si", 0.9609, 0.2866, 0.6481], ["Si", 0.3503, 0.4455, 0.9071], ["O", 0.139, 0.6133, 0.7345], ["Si", 0.5489, 0.9186, 0.8168], ["Si", 0.8292, 0.7287, 0.6443], ["O", 0.5147, 0.537, 0.7949], ["Si", 0.87, 0.9857, 0.9419], ["Si", 0.0128, 0.561, 0.8509], ["N", 0.5138, 0.7885, 0.7861], ["Si", 0.3841, 0.7771, 0.7568], ["O", 0.4407, 0.9184, 0.8513], ["Si", 0.1065, 0.1382, 0.7114], ["O", 0.9682, 0.4372, 0.6419], ["Si", 0.6861, 0.4195, 0.5501], ["O", 0.398, 0.3087, 0.9134], ["O", 0.9761, 0.7352, 0.9578], ["O", 0.3863, 0.6031, 0.5881], ["N", 0.3456, 0.9072, 0.5805], ["Si", 0.0047, 0.3917, 0.9153], ["N", 0.6834, 0.9107, 0.8427], ["N", 0.433, 0.1407, 0.7308], ["N", 0.3288, 0.2751, 0.6709], ["Si", 0.6027, 0.6661, 0.7757], ["N", 0.6526, 0.7066, 0.8873], ["O", 0.0134, 0.4464, 0.5513], ["N", 0.2401, 0.7936, 0.7748], ["O", 0.7104, 0.8093, 0.6588], ["O", 0.7515, 0.2244, 0.4652], ["O", 0.1494, 0.9429, 0.6331], ["O", 0.8213, 0.0297, 0.7871], ["O", 0.4358, 0.1397, 0.6023], ["Si", 0.249, 0.9198, 0.6722], ["O", 0.8784, 0.3767, 0.4246], ["O", 0.0302, 0.1324, 0.8075], ["N", 0.3237, 0.9546, 0.9332], ["O", 0.6557, 0.6409, 0.4381], ["Si", 0.929, 0.5272, 0.5214], ["O", 0.6292, 0.4309, 0.6968], ["O", 0.5218, 0.4817, 0.4717], ["N", 0.6474, 0.2799, 0.9044], ["N", 0.0459, 0.5496, 0.9057], ["Si", 0.245, 0.6351, 0.6994], ["O", 0.2761, 0.5541, 0.7967], ["O", 0.7979, 0.1223, 0.8616], ["N", 0.0067, 0.0131, 0.9224], ["N", 0.5751, 0.5118, 0.5676], ["O", 0.3961, 0.2862, 0.4644], ["Si", 0.9604, 0.0487, 0.7746], ["O", 0.8019, 0.1164, 0.9418], ["O", 0.3748, 0.4148, 0.5292], ["Si", 0.0808, 0.3407, 0.5768], ["O", 0.5683, 0.9243, 0.9185], ["N", 0.4776, 0.5248, 0.8899], ["O", 0.7914, 0.475, 0.52], ["Si", 0.1519, 0.3524, 0.8529], ["O", 0.1825, 0.1501, 0.4757], ["Si", 0.0938, 0.7943, 0.6361], ["Si", 0.5368, 0.6474, 0.9171], ["O", 0.4189, 0.7359, 0.9145], ["Si", 0.8893, 0.0427, 0.5128], ["Si", 0.6422, 0.5718, 0.6837], ["N", 0.8626, 0.339, 0.9022], ["O", 0.9801, 0.1502, 0.5252], ["O", 0.2964, 0.4962, 0.9498], ["N", 0.0997, 0.2785, 0.8972], ["O", 0.2597, 0.5172, 0.6712], ["N", 0.6912, 0.4834, 0.8553], ["Si", 0.0478, 0.9343, 0.8794], ["Si", 0.1717, 0.6531, 0.7823], ["O", 0.615, 0.1353, 0.9939], ["O", 0.2048, 0.7245, 0.9487], ["N", 0.3858, 0.9794, 0.6582], ["O", 0.1673, 0.2612, 0.5472], ["Si", 0.9382, 0.794, 0.5607], ["O", 0.5666, 0.046, 0.7915], ["O", 0.4997, 0.329, 0.8412], ["Si", 0.1767, 0.9301, 0.7617], ["O", 0.8015, 0.8909, 0.912], ["Si", 0.4521, 0.0066, 0.7034], ["Si", 0.8087, 0.998, 0.8359], ["Si", 0.4391, 0.9914, 0.6074], ["N", 0.0335, 0.4235, 0.8341], ["O", 0.3786, 0.3826, 0.747], ["N", 0.8548, 0.9257, 0.9893], ["Si", 0.1101, 0.1322, 0.9139], ["O", 0.0648, 0.2109, 0.6707], ["Si", 0.6761, 0.2918, 0.6893], ["Si", 0.674, 0.8473, 0.6103], ["O", 0.936, 0.932, 0.8467], ["N", 0.8132, 0.3069, 0.6666], ["N", 0.1796, 0.9962, 0.7117], ["N", 0.0847, 0.7997, 0.583], ["Si", 0.5418, 0.4683, 0.8455], ["N", 0.4097, 0.3818, 0.613], ["O", 0.5764, 0.2333, 0.6584], ["O", 0.9294, 0.6673, 0.5357], ["Si", 0.168, 0.1157, 0.8243], ["O", 0.9701, 0.749, 0.6585], ["Si", 0.3813, 0.5166, 0.7651], ["Si", 0.4465, 0.2482, 0.6353], ["Si", 0.3349, 0.2569, 0.7228], ["Si", 0.2001, 0.9164, 0.5772], ["O", 0.3892, 0.8101, 0.9904], ["Si", 0.8215, 0.4442, 0.6375], ["O", 0.938, 0.0282, 0.4657], ["O", 0.4736, 0.1152, 0.885], ["O", 0.883, 0.6325, 0.8573], ["N", 0.214, 0.7639, 0.6702], ["O", 0.0738, 0.6584, 0.8179], ["O", 0.974, 0.1176, 0.7314], ["N", 0.8218, 0.7974, 0.5962], ["Si", 0.1259, 0.1433, 0.5218], ["N", 0.6018, 0.3015, 0.5226], ["N", 0.778, 0.5833, 0.6566], ["O", 0.1555, 0.0169, 0.5449], ["N", 0.5558, 0.0764, 0.4739], ["O", 0.7274, 0.5043, 0.9395], ["O", 0.0074, 0.3632, 0.9659], ["Si", 0.6739, 0.858, 0.8921], ["N", 0.1588, 0.0454, 0.8709], ["O", 0.7529, 0.0826, 0.5244], ["O", 0.2387, 0.0293, 0.792], ["O", 0.1718, 0.3957, 0.6109], ["O", 0.5894, 0.9657, 0.608], ["Si", 0.5792, 0.113, 0.7471], ["Si", 0.7419, 0.628, 0.8523], ["O", 0.2265, 0.2482, 0.8273], ["Si", 0.3267, 0.8031, 0.9452], ["O", 0.4311, 0.3371, 0.991], ["O", 0.3904, 0.8903, 0.7263], ["O", 0.0331, 0.9211, 0.771], ["O", 0.258, 0.4451, 0.8695], ["O", 0.388, 0.8955, 0.4462], ["Si", 0.7836, 0.2048, 0.9022], ["Si", 0.5287, 0.6267, 0.6004], ["N", 0.1563, 0.1539, 0.966], ["O", 0.9889, 0.5251, 0.4753], ["O", 0.7648, 0.4028, 0.5934], ["O", 0.8512, 0.8405, 0.4356], ["Si", 0.2827, 0.3998, 0.6425], ["O", 0.6365, 0.6423, 0.7283], ["O", 0.0815, 0.7939, 0.888], ["Si", 0.6561, 0.165, 0.4971], ["Si", 0.4428, 0.9793, 0.8983], ["Si", 0.4744, 0.3634, 0.4966], ["O", 0.5963, 0.0027, 0.7129], ["O", 0.9174, 0.9119, 0.5329], ["O", 0.985, 0.2507, 0.6001]]}, "structure_after_r2scan": {"lattice_angstrom": [[11.106, 0.0, 0.0], [0.0, 11.106, 0.0], [0.0, 0.0, 32.513]], "sites_fractional": [["Si", 0.9413, 0.9469, 0.4243], ["Ge", 0.2609, 0.2306, 0.4367], ["Si", 0.9733, 0.4786, 0.4261], ["Ge", 0.2786, 0.7839, 0.4487], ["Si", 0.4971, 0.9993, 0.4354], ["Ge", 0.7663, 0.2611, 0.4167], ["Si", 0.5455, 0.5407, 0.427], ["Ge", 0.7425, 0.7444, 0.409], ["Si", 0.134, 0.3739, 0.3912], ["Ge", 0.3774, 0.1152, 0.3855], ["Si", 0.1239, 0.8661, 0.391], ["Ge", 0.3768, 0.6419, 0.3911], ["Si", 0.6159, 0.3807, 0.3825], ["Ge", 0.8793, 0.1102, 0.3792], ["Si", 0.6076, 0.8875, 0.382], ["Ge", 0.8886, 0.6176, 0.3773], ["Si", 0.0105, 0.2498, 0.3441], ["Ge", 0.24, 0.9951, 0.3443], ["Si", 0.0111, 0.7547, 0.3415], ["Ge", 0.255, 0.504, 0.3463], ["Si", 0.4971, 0.248, 0.3427], ["Ge", 0.7412, 0.9975, 0.339], ["Si", 0.4973, 0.7493, 0.3423], ["Ge", 0.7459, 0.4967, 0.3397], ["Si", 0.1223, 0.125, 0.2989], ["Ge", 0.3778, 0.375, 0.2989], ["Si", 0.1223, 0.625, 0.2989], ["Ge", 0.3778, 0.875, 0.2989], ["Si", 0.6223, 0.125, 0.2989], ["Ge", 0.8778, 0.375, 0.2989], ["Si", 0.6223, 0.625, 0.2989], ["Ge", 0.8778, 0.875, 0.2989], ["Si", 0.0027, 0.0, 0.2562], ["Ge", 0.2472, 0.25, 0.2562], ["Si", 0.0027, 0.5, 0.2562], ["Ge", 0.2472, 0.75, 0.2562], ["Si", 0.5027, 0.0, 0.2562], ["Ge", 0.7472, 0.25, 0.2562], ["Si", 0.5027, 0.5, 0.2562], ["Ge", 0.7472, 0.75, 0.2562], ["Si", 0.1223, 0.375, 0.2135], ["Ge", 0.3778, 0.125, 0.2135], ["Si", 0.1223, 0.875, 0.2135], ["Ge", 0.3778, 0.625, 0.2135], ["Si", 0.6223, 0.375, 0.2135], ["Ge", 0.8778, 0.125, 0.2135], ["Si", 0.6223, 0.875, 0.2135], ["Ge", 0.8778, 0.625, 0.2135], ["Si", 0.0027, 0.25, 0.1708], ["Ge", 0.2472, 0.0, 0.1708], ["Si", 0.0027, 0.75, 0.1708], ["Ge", 0.2472, 0.5, 0.1708], ["Si", 0.5027, 0.25, 0.1708], ["Ge", 0.7472, 0.0, 0.1708], ["Si", 0.5027, 0.75, 0.1708], ["Ge", 0.7472, 0.5, 0.1708], ["Si", 0.1223, 0.125, 0.1281], ["Ge", 0.3778, 0.375, 0.1281], ["Si", 0.1223, 0.625, 0.1281], ["Ge", 0.3778, 0.875, 0.1281], ["Si", 0.6223, 0.125, 0.1281], ["Ge", 0.8778, 0.375, 0.1281], ["Si", 0.6223, 0.625, 0.1281], ["Ge", 0.8778, 0.875, 0.1281], ["Si", 0.0041, 0.007, 0.0825], ["Ge", 0.2484, 0.2452, 0.0865], ["Si", 0.0001, 0.5031, 0.0808], ["Ge", 0.24, 0.7518, 0.0824], ["Si", 0.4954, 0.9983, 0.0871], ["Ge", 0.7562, 0.2571, 0.0852], ["Si", 0.5076, 0.4949, 0.0891], ["Ge", 0.7444, 0.749, 0.0862], ["Si", 0.1378, 0.3724, 0.0417], ["Ge", 0.3718, 0.1155, 0.0432], ["Si", 0.1167, 0.8826, 0.0349], ["Ge", 0.3809, 0.6112, 0.0486], ["Si", 0.6297, 0.3838, 0.0447], ["Ge", 0.8956, 0.1523, 0.0395], ["Si", 0.6127, 0.8732, 0.0465], ["Ge", 0.861, 0.6327, 0.0366], ["Si", 0.052, 0.2536, 0.9911], ["Ge", 0.2422, 0.0242, 0.9873], ["Si", 0.9406, 0.8037, 0.0009], ["Ge", 0.3101, 0.4501, 0.0019], ["Si", 0.5148, 0.2399, 0.013], ["Ge", 0.7276, 0.0316, 0.0163], ["Si", 0.4971, 0.7344, 0.0073], ["Ge", 0.6885, 0.5397, 0.9912], ["Si", 0.0666, 0.6911, 0.9249], ["O", 0.1831, 0.2214, 0.7347], ["Si", 0.4895, 0.2477, 0.8855], ["N", 0.3643, 0.6323, 0.7298], ["O", 0.657, 0.215, 0.7329], ["Si", 0.4161, 0.4643, 0.57], ["O", 0.5755, 0.7475, 0.5875], ["O", 0.5275, 0.6057, 0.6502], ["N", 0.5638, 0.6439, 0.9702], ["Si", 0.7137, 0.4029, 0.9007], ["O", 0.7004, 0.6602, 0.8038], ["Si", 0.9492, 0.2824, 0.6467], ["Si", 0.3371, 0.44, 0.907], ["O", 0.123, 0.6059, 0.7319], ["Si", 0.5339, 0.9129, 0.8158], ["Si", 0.8184, 0.7249, 0.6432], ["O", 0.4974, 0.5321, 0.7941], ["Si", 0.857, 0.9766, 0.9415], ["Si", 0.9978, 0.5607, 0.853], ["N", 0.4979, 0.7834, 0.7847], ["Si", 0.3679, 0.7709, 0.7559], ["O", 0.4257, 0.9111, 0.8502], ["Si", 0.0929, 0.1311, 0.7097], ["O", 0.9576, 0.4332, 0.6418], ["Si", 0.677, 0.4192, 0.5496], ["O", 0.3834, 0.3028, 0.9135], ["O", 0.9652, 0.7389, 0.9567], ["O", 0.3751, 0.5985, 0.5874], ["N", 0.3351, 0.9009, 0.5795], ["Si", 0.9916, 0.3837, 0.9087], ["N", 0.6688, 0.9027, 0.8413], ["N", 0.42, 0.134, 0.7294], ["N", 0.318, 0.2697, 0.6692], ["Si", 0.5866, 0.6607, 0.7748], ["N", 0.6366, 0.7006, 0.8866], ["O", 0.0042, 0.4421, 0.5494], ["N", 0.2226, 0.7853, 0.7734], ["O", 0.7017, 0.8072, 0.6579], ["O", 0.763, 0.2377, 0.4694], ["O", 0.1395, 0.9384, 0.6317], ["O", 0.8063, 0.0245, 0.786], ["O", 0.424, 0.1336, 0.601], ["Si", 0.2381, 0.9138, 0.6712], ["O", 0.8779, 0.3746, 0.4187], ["O", 0.0149, 0.1249, 0.8066], ["N", 0.3115, 0.9512, 0.9331], ["O", 0.6509, 0.6387, 0.4375], ["Si", 0.9199, 0.5241, 0.5198], ["O", 0.6187, 0.4251, 0.695], ["O", 0.5126, 0.4814, 0.4708], ["N", 0.6308, 0.2708, 0.9034], ["N", 0.0345, 0.5513, 0.906], ["Si", 0.2313, 0.6284, 0.6975], ["O", 0.2578, 0.5438, 0.7943], ["O", 0.7812, 0.1128, 0.8611], ["N", 0.9931, 0.0035, 0.9213], ["N", 0.5644, 0.5094, 0.567], ["O", 0.391, 0.2822, 0.4636], ["Si", 0.945, 0.0431, 0.7732], ["O", 0.7882, 0.107, 0.9411], ["O", 0.3658, 0.4135, 0.5275], ["Si", 0.0709, 0.3361, 0.575], ["O", 0.5546, 0.922, 0.9168], ["N", 0.4629, 0.5197, 0.8896], ["O", 0.7815, 0.4754, 0.5194], ["Si", 0.1418, 0.3398, 0.8539], ["O", 0.1753, 0.1472, 0.4742], ["Si", 0.0828, 0.7903, 0.6346], ["Si", 0.5232, 0.6416, 0.9172], ["O", 0.4062, 0.731, 0.9148], ["Si", 0.8819, 0.0401, 0.5121], ["Si", 0.6305, 0.5668, 0.6829], ["N", 0.8457, 0.3282, 0.9017], ["O", 0.9732, 0.1466, 0.5249], ["O", 0.2845, 0.4929, 0.9495], ["N", 0.0891, 0.2632, 0.8963], ["O", 0.2467, 0.5102, 0.6697], ["N", 0.6756, 0.4762, 0.8548], ["Si", 0.0336, 0.9267, 0.8778], ["Si", 0.155, 0.6441, 0.7799], ["O", 0.6063, 0.1372, 0.9938], ["O", 0.1925, 0.7237, 0.9491], ["N", 0.3751, 0.9724, 0.6572], ["O", 0.1595, 0.2567, 0.546], ["Si", 0.9276, 0.7901, 0.5593], ["O", 0.5518, 0.0412, 0.7908], ["O", 0.4831, 0.3242, 0.8407], ["Si", 0.16, 0.9224, 0.76], ["O", 0.7865, 0.8831, 0.9115], ["Si", 0.439, 0.9989, 0.7027], ["Si", 0.7937, 0.9903, 0.8348], ["Si", 0.428, 0.9857, 0.6064], ["N", 0.0126, 0.4134, 0.8452], ["O", 0.3656, 0.3755, 0.7457], ["N", 0.8448, 0.9213, 0.9894], ["Si", 0.0986, 0.1197, 0.9138], ["O", 0.0518, 0.2038, 0.6689], ["Si", 0.6645, 0.2856, 0.6879], ["Si", 0.664, 0.8433, 0.6093], ["O", 0.9209, 0.9235, 0.8454], ["N", 0.8019, 0.3017, 0.6652], ["N", 0.1641, 0.9888, 0.7101], ["N", 0.0732, 0.7973, 0.5818], ["Si", 0.5262, 0.4626, 0.8452], ["N", 0.398, 0.3755, 0.6111], ["O", 0.565, 0.2275, 0.6568], ["O", 0.9218, 0.6638, 0.5341], ["Si", 0.1528, 0.1072, 0.8231], ["O", 0.959, 0.747, 0.6572], ["Si", 0.3663, 0.5097, 0.7635], ["Si", 0.4354, 0.2428, 0.6337], ["Si", 0.3222, 0.2501, 0.7211], ["Si", 0.1896, 0.9124, 0.5762], ["O", 0.3797, 0.8066, 0.9901], ["Si", 0.8109, 0.4411, 0.6374], ["O", 0.9305, 0.0269, 0.4651], ["O", 0.4536, 0.1099, 0.8824], ["O", 0.866, 0.6274, 0.8571], ["N", 0.2018, 0.7579, 0.6686], ["O", 0.0552, 0.6416, 0.8149], ["O", 0.9606, 0.1126, 0.7302], ["N", 0.8109, 0.7922, 0.5948], ["Si", 0.1187, 0.1393, 0.5203], ["N", 0.5944, 0.3016, 0.5219], ["N", 0.7671, 0.5801, 0.6564], ["O", 0.1483, 0.0121, 0.5431], ["N", 0.5662, 0.0882, 0.4671], ["O", 0.7105, 0.4957, 0.9386], ["O", 0.9983, 0.3581, 0.9613], ["Si", 0.6592, 0.852, 0.8911], ["N", 0.1452, 0.0359, 0.8695], ["O", 0.7457, 0.0805, 0.5238], ["O", 0.222, 0.0213, 0.7903], ["O", 0.1607, 0.3928, 0.6091], ["O", 0.5789, 0.9615, 0.6074], ["Si", 0.5657, 0.1068, 0.7461], ["Si", 0.725, 0.6212, 0.8517], ["O", 0.2101, 0.2414, 0.8246], ["Si", 0.3152, 0.8005, 0.9453], ["O", 0.4248, 0.3396, 0.9906], ["O", 0.372, 0.884, 0.7251], ["O", 0.0161, 0.9146, 0.769], ["O", 0.2462, 0.4357, 0.8687], ["O", 0.3961, 0.9001, 0.4477], ["Si", 0.767, 0.1954, 0.9018], ["Si", 0.5172, 0.6231, 0.5998], ["N", 0.1426, 0.1464, 0.9657], ["O", 0.9787, 0.5207, 0.4737], ["O", 0.7556, 0.4031, 0.5929], ["O", 0.8514, 0.8359, 0.4358], ["Si", 0.2716, 0.3937, 0.6408], ["O", 0.6215, 0.6355, 0.7276], ["O", 0.0706, 0.7871, 0.8859], ["Si", 0.6576, 0.1709, 0.4961], ["Si", 0.4273, 0.9741, 0.897], ["Si", 0.4672, 0.3621, 0.4955], ["O", 0.5824, 0.9938, 0.713], ["O", 0.9079, 0.9084, 0.5317], ["O", 0.9743, 0.2482, 0.5986]]}, "definitions": "The barrier for holes is the channel's valence edge less the insulator's, and that for electrons is the insulator's conduction edge less the channel's. By our own rule, the glass's valence edge passes over one filled level for every 20 anions, which in oxides usually puts it 0.2 to 0.7 eV under the highest, and with nitrogen can put it further. Its conduction edge passes over up to as many empty levels that are spread over fewer than ten atoms.", "notes_on_the_results": {"why_null": "Most of this design's stacks have no gap, so charge can cross their interfaces and pin the line-up. The mean barriers are left null, as are those of each stack with no gap."}, "run_times": ["r²SCAN and HSE06 on the channel's crystal in our DFT code (8 atoms): 40 s on 16 vCPUs (AMD EPYC).", "melt, quench and vibrations of the glass with PET-MAD, 6 runs (118 atoms): 2,823 to 2,901 s each on 4 vCPUs (AMD EPYC).", "r²SCAN relaxation of the glass in our DFT code, 6 runs (118 atoms): 81 to 374 s each on 16 vCPUs (AMD EPYC, Intel Xeon).", "levels of the glass in our DFT code, once with HSE06 and twice with dielectric-dependent PBE0, 6 runs (118 atoms): 159 to 203 s each on 16 vCPUs (AMD EPYC).", "melt and quench of the insulator on the channel with PET-MAD, 10 runs (247 atoms): 630 to 1,449 s each on 16 vCPUs (AMD EPYC, Intel Xeon).", "r²SCAN relaxation of the stack in our DFT code, 10 runs (247 atoms): 194 to 382 s each on 16 vCPUs (AMD EPYC, Intel Xeon)."]}